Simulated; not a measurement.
{"formula": "Ca6Ag2Ga", "space_group": "Fmmm", "property": "optical response and colour of a metal", "method": {"name": "r²SCAN", "program": "dft", "known_error": "In our tests on 21 metals, its reflectance near 633 nm missed the measured one by 4 percentage points in the median, but by 19 to 28 in copper, TiN and AuAl₂, and in an earlier test by 38 in VN."}, "notes": ["The spectrum is that of independent particles, without local fields or spin–orbit coupling. The free electrons' damping isn't calculated, but taken as 0.1 eV. The transitions between bands are smeared by 0.1 eV, and their lifetimes, which would smooth peaks and dips, are left out.", "A reflectance is a flat surface's at normal incidence, and the colour is that of its mirror reflection in daylight. They and ε are means over polarisations. The film is free-standing and has that mean ε, and the sunlight is AM1.5G. The sphere is far smaller than the wavelength, and a value for a range is a mean over photon energy.", "r²SCAN puts the filled d bands of Ag too high, so any transitions from them begin too low, in a true metal by some tenths of an eV.", "The lowest plasmon is taken as the first energy at which ε₁ rises through zero with an ε₂ under 2, or under 5 if that zero is sharp. The strongest peak of energy loss can lie far higher."], "values": {"unscreened_plasma_energy_of_free_electrons_eV": 3.04, "least_unscreened_plasma_energy_over_polarisations_eV": 2.37, "polarisation_of_plasmon_and_onset": "along b", "lowest_plasmon_eV": 3.53, "interband_onset_eV": null, "width_of_clear_window_above_plasmon_eV": 0.0, "reflectance_percent": {"450 nm": 46, "550 nm": 77, "633 nm": 78, "650 nm": 78}, "permittivity_at_633_nm": {"ε1": -11, "ε2": 5.9}, "interband_ε2": {"0.5 eV": 134, "0.75 eV": 40, "1 eV": 20, "1.25 eV": 17, "1.5 eV": 17, "2 eV": 5.4, "3 eV": 2.9, "5 eV": 3.7}, "plasmonic_quality_−ε1/ε2_at_633_nm": 1.9, "colour_CIELAB": {"L*": 89, "a*": -6, "b*": 22, "C*": 23}, "sunlight_absorbed_by_an_opaque_piece_percent": 29, "daylight_through_a_10_nm_film_percent": 59, "width_of_hyperbolic_range_eV": 0.0, "absorption_of_a_small_sphere_in_water_um2_per_um3": {"400 to 700 nm": 57, "700 to 1350 nm": 5.3}, "mean_interband_ε2_from_800_to_2500_nm": 35}, "structure": {"cell": {"a": 5.259, "b": 13.308, "c": 15.756}, "sites": [["Ca", "8h", 0, 0.3668, 0], ["Ca", "16m", 0, 0.1335, 0.1658], ["Ag", "8i", 0, 0, 0.3351], ["Ga", "4a", 0, 0, 0]], "relaxed_in": "r²SCAN", "starting_structure": "a calculated one from the Alexandria database"}, "ground_state": {"method": "r²SCAN", "program": "dft", "energy_above_hull_meV_per_atom": 38, "magnetic_order": "none"}, "notes_on_the_results": {"notes": ["The free electrons' plasma energy is 3.04 eV (2.4 along a, 4.1 along b and 2.4 along c). The plasmon is given for light polarised along b, where the crystal conducts best. With the transitions between bands, the lowest plasmon lies at 3.53 eV, where that polarisation's ε₁ rises through zero and ε₂, with the free electrons' part, is 2.2. With such a loss a zero counts only if its width is under a fifth of its energy, and this one's width is 0.63 eV. By axis, the lowest plasmons are: none under 8 eV (a zero at 0.18 eV is too damped) along a, 3.53 eV along b and none under 8 eV (a zero at 0.17 eV is too damped) along c.", "Up to 8 eV, the mean ε₂ of the transitions between bands has a local peak of 3.8 at 4.5 eV. For light polarised along b, the ε₂ of the transitions between bands is already over 1 at 0.3 eV, the lowest energy that is looked at, so no onset is given. It is over 1 at the plasmon, so no clear window, in which it would stay under 1, opens there.", "At 633 nm, depending on the polarisation, it reflects 77% along a, 80% along b and 78% along c, a contrast of 2 points by the unrounded values.", "Between 0.5 and 5 eV, a small sphere of it in water absorbs with its most prominent peak at 2.60 eV, where its cross-section for each volume is 110 μm² per μm³ and ε is −3.5 + 2.1i for the polarisation that absorbs most. The sphere's plasmon needs ε₁ near −3.5 and a small ε₂.", "From 3.53 eV to 5.11 eV, ε₁ is negative for one polarisation and positive for another, and that is the widest of several such stretches. But to count as hyperbolic it has to be larger in size than ε₂ in both, and no such range is 0.05 eV wide. Within that stretch it comes nearest at 3.60 eV, where ε is −0.78 + 3.4i along a, 0.52 + 2.3i along b and −0.28 + 3.1i along c."]}, "run_times": {"this_property": ["r²SCAN single point with independent-particle optics (9 atoms, 256 k-points, 128-point k-mesh for the optics, 162 bands, k·p interpolation between the k-points): 2.2 min on 4 vCPUs (AMD EPYC)."]}}